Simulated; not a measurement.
{"formula": "KYMnS3", "space_group": "Cmcm", "property": "orbital make-up of the electronic states", "method": {"name": "r²SCAN+rVV10, with Löwdin's projections of the states", "program": "our DFT code", "known_error": "In our tests on 61 crystals, our DFT code and VASP agreed within 0.05 eV on a centre and 1 point on a share nine times in ten, but another choice of orbitals often changes a share by 10 to 60% of itself, and typically moves a centre by 0.1 eV, or by 0.3 for an early metal's d and 0.7 for a metal's p."}, "notes": ["Our DFT code projects the states on free atoms' orbitals, made orthogonal by Löwdin's method, and our own script averages over energy, so counts and shares are approximate.", "A shell's centre is the mean energy of the middle 80% of its filled states, over all its element's atoms, and its marks are the means around their 10% and 90% points. Its count includes its share of the bonds, so a formally empty shell has one too.", "Energies are from the valence-band top, and states are counted down to −12 eV, or −17 for K 3p, Y 4d and S 3p. A shell may have gaps between its marks, so its centre is a mean and needn't be a level. Weight in a distant band can pull a mark far out, and the centre too.", "The shares of the highest filled and the lowest empty state are means over any states that are degenerate with them. Those within 0.3 eV can differ, since a flatter band nearby can outweigh that state.", "The rest of the states lies in shells that aren't named, such as most elements' outer s, or in no orbital, as between the atoms. Most metals' empty p shells aren't projected on, so their neighbours' counts and shares take in part of that weight.", "The d shell of Y is wide enough to take in part of the neighbours' states, so its weight in the filled states can be too high.", "The remaining notes are on the crystal's structure and ground state.", "Without a U, the gap in r²SCAN+rVV10 of a compound with moments on an open d shell can be several times too narrow.", "r²SCAN+rVV10 can choose the wrong magnetic order, or give one to a crystal that really has none."], "structure": {"cell": {"a": 3.998, "b": 13.877, "c": 10.607}, "sites": [["K", "4c", 0, 0.2579, 0.25], ["Y", "4a", 0, 0, 0], ["Mn", "4c", 0, 0.5374, 0.25], ["S", "4c", 0, 0.9393, 0.25], ["S", "8f", 0, 0.3735, 0.5628]], "relaxed_in": "r²SCAN+rVV10", "starting_structure": "a calculated one from the Alexandria database"}, "values": {"filled_shells": {"K 3p": {"electrons_per_atom": 6.0, "centre_eV": -13.34, "lower_mark_eV": -13.5, "upper_mark_eV": -13.0}, "Y 4d": {"electrons_per_atom": 1.8, "centre_eV": null, "lower_mark_eV": null, "upper_mark_eV": -1.1}, "Mn 3d": {"electrons_per_atom": 5.4, "centre_eV": -2.44, "lower_mark_eV": -3.9, "upper_mark_eV": -0.5}, "S 3p": {"electrons_per_atom": 4.9, "centre_eV": -2.35, "lower_mark_eV": -3.9, "upper_mark_eV": -0.7}}, "shares_within_0.3_eV_of_the_valence_band_top_percent": {"S 3p": 61, "Mn 3d": 33, "Y 4d": 2, "the rest": 4}, "shares_within_0.3_eV_of_the_conduction_band_bottom_percent": {"Mn 3d": 47, "Y 4d": 36, "S 3p": 9, "the rest": 8}, "shares_of_the_highest_filled_state_percent": {"S 3p": 66, "Mn 3d": 28, "Y 4d": 3, "the rest": 4}, "shares_of_the_lowest_empty_state_percent": {"Mn 3d": 45, "Y 4d": 43, "S 3p": 5, "the rest": 7}}, "ground_state": {"method": "r²SCAN+rVV10", "program": "our DFT code", "energy_above_hull_meV_per_atom": 38, "magnetic_order": "antiferromagnetic"}, "notes_on_the_results": {"notes": ["Part of Y 4d lies far down, among the s bands, which pull its lower mark down to −11.8 eV, and can pull its centre too, which comes out at −3.56 eV, so neither is given as a value.", "The highest energy at which K 3p holds most of the states is −13.21 eV, and the next band begins 0.20 eV above that."]}, "run_times": {"this_property": ["Our DFT code, r²SCAN+rVV10 single point with density of states (24 atoms, 48 k-points, 384-point k-mesh for the density of states, spin-polarised): 2.8 min on 16 vCPUs (Intel Xeon)."]}}